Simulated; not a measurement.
{"formula": "MoMnGa", "space_group": "I4mm", "property": "magnetic ordering temperature, exchange couplings and magnons", "method": {"name": "r²SCAN linear response, with a classical Monte Carlo", "program": "The DFT code and UppASD 6.0.2"}, "notes": ["The spins are turned slightly, with all the electrons free to relax, and the energy is mapped on E = −Σ J e·e over pairs of unit vectors, so a positive J favours parallel spins.", "The model leaves out anisotropy, which can hold a collinear order against a small gain.", "The Curie–Weiss temperature is much rougher than an ordering temperature, and can have the wrong sign where couplings compete.", "A coupling's neighbours are the number of such pairs that an atom of its first site has, on average.", "The remaining notes are on the crystal's structure and ground state.", "r²SCAN can give a metal moments that are too large, or that the real one lacks, and can choose the wrong order.", "r²SCAN's large moments on Mn made several metals' volumes over 5% too large in our tests."], "caution": "Some of these results are doubtful; see the notes after them.", "values": {"neel_temperature_K": null, "mean_field_temperature_K": null, "curie_weiss_temperature_K": 587, "model_keeps_the_order": false, "magnon_bandwidth_meV": null, "mean_spins_with_what_they_induce_μB": {"Mn": 1.98}, "chief_couplings": [{"pair": "Mn–Mn", "distance_Å": 3.18, "neighbours": 4, "spins": "parallel", "J_meV": 38.6}, {"pair": "Mn–Mn", "distance_Å": 4.5, "neighbours": 4, "spins": "parallel", "J_meV": 13.0}, {"pair": "Mn–Mn", "distance_Å": 4.81, "neighbours": 4, "spins": "opposed", "J_meV": -8.3}, {"pair": "Mn–Mn", "distance_Å": 4.81, "neighbours": 4, "spins": "parallel", "J_meV": -4.9}, {"pair": "Mn–Mn", "distance_Å": 6.37, "neighbours": 2, "spins": "parallel", "J_meV": 5.8}, {"pair": "Mn–Mn", "distance_Å": 6.37, "neighbours": 2, "spins": "parallel", "J_meV": 3.1}, {"pair": "Mn–Mn", "distance_Å": 6.59, "neighbours": 8, "spins": "parallel", "J_meV": 2.7}, {"pair": "Mn–Mn", "distance_Å": 6.59, "neighbours": 8, "spins": "opposed", "J_meV": 1.8}, {"pair": "Mn–Mn", "distance_Å": 7.12, "neighbours": 8, "spins": "parallel", "J_meV": -2.9}, {"pair": "Mn–Mn", "distance_Å": 8.5, "neighbours": 2, "spins": "opposed", "J_meV": -5.6}]}, "structure": {"cell": {"a": 3.183, "c": 8.502}, "sites": [["Mo", "2a", 0, 0, 0], ["Mn", "2a", 0, 0, 0.3377], ["Ga", "2a", 0, 0, 0.6745]], "relaxed_in": "r²SCAN", "starting_structure": "a calculated one from the Alexandria database"}, "ground_state": {"method": "r²SCAN", "program": "dft", "energy_above_hull_meV_per_atom": 144, "magnetic_order": "antiferromagnetic"}, "notes_on_the_results": {"notes": ["In this calculation it is a metal. The moment on Mo (0.98 μB) counts as induced, and not as a spin. Induced moments are by Hirshfeld's partitioning.", "All of one atom's couplings add up to: Mn +224 meV. In such a sum each counts as positive where it favours this order. The model fades them out between 12 and 24 Å, and each sum is of the faded ones, though the chief couplings are given whole. Pairs that the crystal's symmetry relates have different couplings in this order, which no Heisenberg model on a rigid lattice would give. One cause may be that the order strains the cell, so that the pairs' lengths differ from those listed by up to 0.03 Å. The couplings are therefore averaged, and then add up to: Mn +194 meV. In the model, parallel spins lie 21 meV per spin above this order, with the structure held.", "Cooled in UppASD, the model ends in another collinear order, 18 meV per spin below this order. That gain is 15.8% of the cooled state's energy. In that state the Mn–Mn pairs at 4.81 Å that are parallel in this order have a mean cosine of −1.00, and the Mn–Mn pairs at 6.59 Å that are parallel in this order have a mean cosine of −1.00. That is for the averaged couplings. With those that were calculated, a small turn lowers this order's energy.", "In a classical Monte Carlo (UppASD) the cooled state orders at 628 K, against 891 K in mean field. Since that state isn't the collinear order that was calculated, neither of its temperatures is given as a value. Couplings from small turns may not hold so far from the calculated order, so they suggest only that turning some spins would lower it.", "The response is on a k-mesh of 726 points, with a smearing of 0.1 eV.", "A metal's distant couplings converge slowly. In our test on 142 metals of up to 16 atoms, by the force theorem, a k-mesh 1.5 times as fine, with the couplings faded out by 36 Å, changed the mean-field temperature by a median 1%. It changed those stiffnesses and magnon speeds that we would give as values by a median 3%, and one in ten by over 14%, and it reversed the order's stability against small turns in 9 of the metals.", "The remaining notes are on the crystal's structure and ground state.", "In its magnetic order, a distortion shifts atoms by up to 0.02 Å, which is averaged out in the structure that is given."]}, "run_times": {"this_property": ["r²SCAN single point (12 atoms, 98 k-points, spin-polarised, light settings): 15 s on 4 vCPUs (Intel Xeon).", "r²SCAN single point with exchange couplings (12 atoms, 726 k-points, spin-polarised): 33 min on 16 vCPUs (Intel Xeon).", "UppASD, classical Heisenberg Monte Carlo temperature scan with the model's ground state (4 spins and 2,616 couplings per cell, supercells of some thousands of spins): 17 min on 4 vCPUs (Intel Xeon).", "Together these used 10 vCPU-hours."]}}